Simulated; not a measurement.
{"property": "capture of carriers at a defect's level", "host": "silicon", "formula": "Si", "space_group": "Fd-3m", "defect": "As on a site of Si next to an interstitial Ni", "symbol": "As_Si–Ni_i", "level": "(+1/0)", "series": ["Capture at the levels of As_Si–Ni_i in silicon", "Capture at the (+1/0) level of As_Si in silicon, alone and with a neighbouring defect", "Capture at the (+1/0) level of Ni_i in silicon, alone and with a neighbouring defect"], "method": "Every value is calculated by DFT, and not measured, in our plane-wave PAW DFT code. Each is under its method's name: the screened hybrid HSE06; DD-r²SCAN, which is r²SCAN with a share of 1/ε∞ = 0.089 of unscreened exact exchange; the middle-range hybrid HISS; or plain r²SCAN, whose gap is too narrow. The cell has 216 sites, on r²SCAN's lattice, with a shifted 2×2×2 k-mesh and smooth cutoffs centred on 360 eV (HSE06 and HISS) and 480 eV (DD-r²SCAN and r²SCAN). Each charge's start came from a search of many sites, shapes and spins in r²SCAN and HSE06, on an earlier build. HSE06 relaxed those starts. To find two states that a downhill path joins, one charge's structure is then given the other charge and relaxed. Each method relaxed both states at those spins, and followed each along the line through the minima, with closed shells kept unpolarised. Lower electronic states were searched for at both minima's structures, and not at the other points. The points take a looser SCF tolerance than the default, which moved a test's energy by under 0.2 meV. Where the carrier leaves its orbital on the defect, the difference of the two curves is extended as a straight line. Levels have Kumagai and Oba's correction (Phys. Rev. B 89, 195205), and count from that method's own band edges. Cross-sections follow Alkauskas, Yan and Van de Walle (Phys. Rev. B 90, 075202), on each method's anharmonic curves. All take HSE06's electron–phonon coupling with the bands within 26 meV of the edge, uncorrected for the cell's charge, and a point charge's Sommerfeld factor at HSE06's harmonic mean mass. That analysis is by our own code. There is no spin–orbit coupling, dispersion term, vibrational entropy or narrowing of the gap by vibrations.", "lab_check": {"result": "This kind missed most of the marks that were set before it was compared with measurements. Only its levels passed. The figures are HSE06's, mostly for Si, Ge and GaN, and no gate oxide or silicon nitride was checked.", "levels": "Passed in HSE06 and DD-r²SCAN, and missed in the other two. 55 of 57 were found, and missed by 0.13 eV on average (10% of the gap), and by up to 0.67. DD-r²SCAN's missed by 0.13, HISS's by 0.18 and r²SCAN's by 0.28. Differences within a host missed by 0.14 eV, which is 90% of their mean size, though those over 0.2 eV had the right sign in 93% of pairs. The only three in oxides (Ga₂O₃ and ZnO) were all about 0.4 eV too shallow (34 to 71% of their depth). HSE06's gaps of GaN and AlN are 8% too narrow, and the other hybrids' 5 to 16% too wide. Oxides' gaps may be further off.", "relaxation_energies": "Missed. 20 were too large by 0.17 eV on average (53% of the measured mean), as an offset and not a factor, and the other hybrids' were larger still. In GaN about 0.07 eV of that comes from how the measured ones are defined. Changes within a host were good to 28%, and those over 0.1 eV had the right sign in 96% of pairs. Ten phonon energies were 37% too low, largely as they leave out the ions beyond the cell.", "light": "Missed. All 16 energies were too low, by 0.45 eV on average (17%; DD-r²SCAN's missed by 12% and HISS's by 11%) and by up to 1.3 in ZnO, though changes over 0.2 eV within a host all had the right sign. Ten widths in GaN were within 11% on average, but their order was unreliable.", "cross_sections": "Missed badly. 30 of 44 got a value. The 16 that release under three times their relaxation energy were off by a median factor of 10, and by up to 10⁵. The other 14 were off by a median factor of about 6,000, and by up to 10¹⁰ or more, nearly all too low, as were all 7 at attractive centres.", "barriers": "Missed. The cross-sections' own had a value for only 11, which missed by 0.02 eV on average, or as much as their size. Of the 16 classical barriers on the curves, 8 were under 0.1 eV, and the rest were 0.12 to 2.3 eV. So a high barrier or a small cross-section here doesn't show that the real capture is slow."}, "known_error": "A random sample, of 69 levels of 25 defects, was repeated in HSE06 in a cell about twice as large, at one k-point. In gaps over 2 eV the levels moved by 0.3% of the gap on average, the relaxation energies by 1.5% of their mean and the barriers by 5% of theirs. In narrower gaps those were 1.3%, 7% and 27%, the last mostly in a few cases. Cross-sections typically moved under twofold, but at worst by over 10⁵ (in Ge). By the later, fuller set of those repeats, about one in nine distances between the minima, and one in seven Huang–Rhys factors, moved by 10% or more. Searching 26 crossings in all coordinates changed their barriers by about 20% of their mean, and lowered 5 by over 0.1 eV. In a small cell, VASP's HSE06 repeated 172 sums of the two relaxation energies to 0.3% of their mean in the wider gaps, and to 0.5% in the narrower. In one more it ended in another electronic state, and was 55% higher. A barrier that rests on an extended curve is rough. Searching 61 defects again, with three times the random moves, found a lower state at 7 of their 183 stable charges (4%).", "definitions": "Q is the mass-weighted distance along the straight line from the higher charge's minimum (x = 0) to the lower's (x = 1). A charge's relaxation energy is its energy at the other's structure above its own minimum. Its phonon energy is from the cell's curvature along Q about that minimum, and its Huang–Rhys factor counts the phonons in its relaxation. A barrier on the curves is the least classical energy at which the two states meet, with the carrier at its band's edge. Tunnelling or a crossing off the line can make a real activation energy far lower, and a repulsive centre's field adds to it. Marcus's is (released − λ)²/4λ, for the mean relaxation energy λ, where the two are within twofold. A capture is inverted if it releases more than the final charge's relaxation energy. Light's energies are vertical ones, between the level and that band's edge. They're given where they lie in the gap and both charges keep the carrier on the defect, and don't show that it glows. A width is at half height, for a Gaussian. It takes one vibration along the line for all those in the cell, and so is narrower than they would give wherever soft and stiff ones both take part. A cross-section is for direct capture by many phonons alone, into one final structure, and is the coefficient over √(3kT/m), with the density-of-states mass. It leaves out capture through excited or hydrogen-like states, other vibrations, Auger capture and light, so a real one can be far larger. The carrier is taken to be in its band, though many oxides trap holes by themselves. A host's atom between the sites, with an empty site beside it, has sometimes just swung aside by about 1 Å, with its bonds whole. A small v is a vacancy.", "notes_with_values_in_HSE06_unless_they_name_another_method": ["Some of these results are doubtful; see the notes after them."], "band_gap_eV": {"HSE06": 1.14, "DD-r²SCAN": 1.15, "HISS": 1.42, "r²SCAN": 0.77}, "level_above_valence_band_eV": {"HSE06": 1.11, "DD-r²SCAN": 1.05, "HISS": 1.4, "r²SCAN": 0.74}, "distance_between_the_minima_u½Å": {"HSE06": 0.48, "DD-r²SCAN": 0.6, "HISS": 0.47, "r²SCAN": 0.56}, "longest_move_of_an_atom_Å": {"HSE06": 0.05, "DD-r²SCAN": 0.06, "HISS": 0.05, "r²SCAN": 0.06}, "states": [{"charge": 1, "net_spin_μB": 0, "structure_in_HSE06": "One Ni lies between the sites, with 5 Si at 2.30 to 2.38 Å and 1 As at 2.39 Å. One As lies on a 4-fold site of Si, with 1 Ni at 2.39 Å and 4 Si at 2.41 to 2.50 Å. Those two atoms are 2.39 Å apart.", "relaxation_energy_eV": {"HSE06": 0.01, "DD-r²SCAN": 0.02, "HISS": 0.01, "r²SCAN": 0.01}, "phonon_energy_meV": {"HSE06": 20, "DD-r²SCAN": 19, "HISS": 20, "r²SCAN": 18}, "Huang_Rhys_factor": {"HSE06": 0.56, "DD-r²SCAN": 0.8, "HISS": 0.53, "r²SCAN": 0.67}}, {"charge": 0, "net_spin_μB": 1, "structure_in_HSE06": "One Ni lies between the sites, with 5 Si at 2.29 to 2.38 Å and 1 As at 2.42 Å. One As lies on a 4-fold site of Si, with 1 Ni at 2.42 Å and 4 Si at 2.42 to 2.50 Å. Those two atoms are 2.42 Å apart.", "relaxation_energy_eV": {"HSE06": 0.01, "DD-r²SCAN": 0.01, "HISS": 0.01, "r²SCAN": 0.01}, "phonon_energy_meV": {"HSE06": 20, "DD-r²SCAN": 18, "HISS": 19, "r²SCAN": 17}, "Huang_Rhys_factor": {"HSE06": 0.53, "DD-r²SCAN": 0.78, "HISS": 0.51, "r²SCAN": 0.65}}], "electron_capture": {"reaction": "As_Si–Ni_i(+1) + e⁻ → As_Si–Ni_i(0)", "centre": "attractive", "energy_released_eV": {"HSE06": 0.03, "DD-r²SCAN": 0.1, "HISS": 0.02, "r²SCAN": 0.04}, "barrier_rests_on_an_extended_curve_in": "HSE06, DD-r²SCAN, HISS and r²SCAN", "barrier_on_the_curves_eV": {"HSE06": 0.01, "DD-r²SCAN": "0.2 to 0.3, by where the extension begins", "HISS": 0.0, "r²SCAN": 0.02}, "Marcus's_barrier_eV": {"HSE06": 0.01, "DD-r²SCAN": 0.13, "HISS": 0.0, "r²SCAN": 0.01}, "emitted_light_eV": {"DD-r²SCAN": 0.09}, "its_width_at_0_K_eV": {"DD-r²SCAN": 0.04}, "absorbed_light_that_frees_the_carrier_eV": {"DD-r²SCAN": 0.12}, "direct_multiphonon_cross_section_at_300_K_cm²": {"HSE06": 1.3e-14, "HISS": 6.6e-15, "r²SCAN": 2.2e-14}, "its_range_among_the_hybrids_in_decades": 0.3, "in_HSE06": {"coupling_eV_per_u½Å": 0.022, "coupling_taken_at": "As_Si–Ni_i(+1)", "Sommerfeld_factor_at_300_K": 7.4, "coefficient_at_300_K_cm³_per_s": 2.8e-07, "cross_section_cm²": {"150 K": 2.2e-14, "450 K": 9.8e-15}, "its_activation_energy_near_300_K_eV": -0.02}}, "hole_capture": {"reaction": "As_Si–Ni_i(0) + h⁺ → As_Si–Ni_i(+1)", "centre": "neutral", "energy_released_eV": {"HSE06": 1.11, "DD-r²SCAN": 1.05, "HISS": 1.4, "r²SCAN": 0.74}, "barrier_rests_on_an_extended_curve_in": "HISS", "barrier_on_the_curves_eV": {"HSE06": "over 2.5", "DD-r²SCAN": "over 2.5", "HISS": "over 2.5", "r²SCAN": "over 2.5"}, "Marcus's_barrier_eV": {"HSE06": "over 2.5", "DD-r²SCAN": "over 2.5", "HISS": "over 2.5", "r²SCAN": "over 2.5"}, "emitted_light_eV": {"HSE06": 1.1, "DD-r²SCAN": 1.03, "HISS": 1.39, "r²SCAN": 0.72}, "its_width_at_0_K_eV": {"HSE06": 0.04, "DD-r²SCAN": 0.04, "HISS": 0.04, "r²SCAN": 0.03}, "absorbed_light_that_frees_the_carrier_eV": {"HSE06": 1.12, "DD-r²SCAN": 1.06, "HISS": 1.41, "r²SCAN": 0.75}, "doubts_on_the_cross_section": "In HSE06 the capture releases over three times its relaxation energy, where one vibration gives far too little, and other routes usually take over.", "direct_multiphonon_cross_section_at_300_K_cm²": {"HSE06": "under 1e-24", "DD-r²SCAN": "under 1e-24", "HISS": "under 1e-24", "r²SCAN": "under 1e-24"}, "in_HSE06": {"coupling_eV_per_u½Å": 0.0034, "coupling_taken_at": "As_Si–Ni_i(+1)", "Sommerfeld_factor_at_300_K": 1.0}}, "agreement_between_methods": {"the_level_lies": {"in the gap's upper half": "HSE06, DD-r²SCAN, HISS and r²SCAN"}, "the_lower_barrier_on_the_curves_is": {"the electron's": "HSE06, HISS and r²SCAN"}, "the_electron's_capture_is": {"inverted": "HSE06, DD-r²SCAN, HISS and r²SCAN"}, "the_hole's_capture_is": {"inverted": "HSE06, DD-r²SCAN, HISS and r²SCAN"}, "range_of_λ_among_the_hybrids_as_percent_of_its_mean": 35}, "atoms_in_HSE06": {"orbital_that_takes_the_carrier": "By Löwdin's projections at x = 0.5 and one k-point, which can make like atoms differ, it has 5% on As1 (mostly s), and 27% on the half of the atoms that is furthest from the defect.", "bonds_and_near_distances_that_change_most_Å_from_+1_to_0": ["Ni1–As1 2.394 → 2.420", "Si3–Ni1 2.305 → 2.292", "Si7–As1 2.410 → 2.421", "Si6–As1 2.406 → 2.416", "Si9–Si1 2.357 → 2.348", "Si8–Si2 2.357 → 2.348"], "columns": "atom | place at x = 0, in Å from the defect's middle | move to x = 1, in Å | moments at x = 0 and 1, in μB", "nearest_atoms": ["As1 | -0.25 -1.15 0.25 | 0.00 0.00 0.00 | 0.00 0.03", "Ni1 | 0.25 1.15 -0.25 | -0.02 0.04 0.02 | 0.00 0.04", "Si1 | 1.17 0.31 1.69 | 0.00 0.01 0.00 | 0.00 0.03", "Si2 | -1.69 0.31 -1.17 | 0.00 0.01 0.00 | 0.00 0.03", "Si3 | 1.13 3.08 -1.13 | 0.00 0.00 0.00 | 0.00 0.01", "Si4 | 2.52 1.66 0.23 | -0.01 0.00 0.00 | 0.00 0.01", "Si5 | -0.23 1.66 -2.52 | 0.00 0.00 0.01 | 0.00 0.01", "Si6 | 1.16 -2.50 -1.16 | 0.00 -0.01 0.00 | 0.00 0.03", "Si7 | -1.67 -2.48 1.67 | 0.00 -0.01 0.00 | 0.00 0.03", "Si8 | -3.00 1.66 0.26 | 0.00 0.00 0.00 | 0.00 0.01", "Si9 | -0.26 1.66 3.00 | 0.00 0.00 0.00 | 0.00 0.01"]}, "curves_in_HSE06": {"columns": "x | Q in u½Å | the cell's energy in eV above its own minimum, of As_Si–Ni_i(+1) | of As_Si–Ni_i(0). Brackets mark a point that the curve leaves out, as one charge's electrons are changing their state there or before it, and a dash one that wasn't obtained.", "points": ["-15.27 | -7.27 | 2.587 | –", "-11.14 | -5.31 | 1.396 | –", "-7.27 | -3.47 | 0.598 | –", "-3.52 | -1.68 | 0.140 | (0.207)", "0.00 | 0.00 | 0.000 | 0.010", "0.25 | 0.12 | 0.001 | 0.006", "0.50 | 0.24 | 0.003 | 0.003", "0.75 | 0.36 | 0.006 | 0.001", "1.00 | 0.48 | 0.011 | 0.000", "4.67 | 2.22 | 0.243 | 0.138", "8.66 | 4.13 | 0.813 | 0.588", "12.97 | 6.18 | 1.756 | 1.388", "17.57 | 8.37 | 3.162 | 2.637"]}, "host_crystal": {"primitive_cell_Å": ["0.0000 2.7221 -2.7221", "-2.7221 -2.7221 0.0000", "0.0000 2.7221 2.7221"], "supercell_matrix": [[-3, -6, -3], [-3, 0, 3], [-3, 0, -3]], "nearest_image_Å": 16.3, "means_over_directions_in_HSE06": {"optical_permittivity": 11.22, "static_permittivity": 11.2}, "masses_of_one_band_and_valley_in_HSE06": {"electron": {"density_of_states": 0.32, "harmonic_mean": 0.26}, "hole": {"density_of_states": 0.57, "harmonic_mean": 0.22}}}, "notes_on_the_results": {"notes_with_values_in_HSE06_unless_they_name_another_method": ["In the search for starts this pair at +1 and 0 lay above its separated parts at every Fermi level, so there it isn't bound, and would last only while they can't move.", "In HSE06, DD-r²SCAN, HISS and r²SCAN the carrier's orbital reaches across much of the cell, so its values may depend on the cell's size."]}, "run_times": ["HSE06 relaxation and search for lower electronic states in our DFT code, 3 runs (217 atoms): 37 to 49 s each on one H100.", "HSE06 in our DFT code: both charges' relaxations, the points of both curves, and the searches for lower electronic states (217 atoms): 370 s on one H100.", "HSE06 relaxation of the perfect supercell, and band edges in the primitive cell, in our DFT code (216 atoms): 15 s on one H200.", "HSE06 electron–phonon couplings with the band edges in our DFT code (217 atoms): 320 s on one H100.", "DD-r²SCAN in our DFT code: both charges' relaxations, the points of both curves, and the searches for lower electronic states (217 atoms): 741 s on one H100.", "DD-r²SCAN relaxation of the perfect supercell, and band edges in the primitive cell, in our DFT code (216 atoms): 21 s on one H100.", "HISS in our DFT code: both charges' relaxations, the points of both curves, and the searches for lower electronic states (217 atoms): 450 s on one H100.", "HISS relaxation of the perfect supercell, and band edges in the primitive cell, in our DFT code (216 atoms): 27 s on one H200.", "r²SCAN in our DFT code: both charges' relaxations, the points of both curves, and the searches for lower electronic states (217 atoms): 4,205 s on 32 vCPUs (AMD EPYC 9755).", "r²SCAN relaxation of the perfect supercell, and band edges in the primitive cell, in our DFT code (216 atoms): 62 s on 32 vCPUs (AMD EPYC)."]}